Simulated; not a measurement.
{"material": "amorphous Fe₈₂P₁₃Zr₅", "nominal_atomic_percent": {"Fe": 82.0, "P": 13.0, "Zr": 5.0}, "how_its_cells_were_made": "The learned potential PET-OMat-S 1.0 cooled 4 melts of about 100 atoms (starting temperature 1600 K) at 17 to 18 K/ps, with its pressure corrected to DFT's, to 45% of their starting temperature, and then to 300 K in a few ps. VASP, in r²SCAN at one k-point, with collinear spin from a ferromagnetic start, then relaxed each glass's atoms and volume at 0 K. So fast a quench leaves more disorder than a real glass has, and the composition may really crystallise or unmix.", "cell": "Number 4 of 4. One cell's values scatter about the glass's.", "atoms_in_the_cell": {"Fe": 80, "P": 12, "Zr": 5}, "structure": {"method": "A learned potential's quench, relaxed in r²SCAN by VASP.", "cubic_cell_side_angstrom": 10.674, "positions_angstrom": {"Fe": [[0.72, 5.35, 1.66], [6.48, 9.5, 3.18], [0.61, 8.13, 9.12], [9.67, 4.55, 0.13], [4.11, 4.96, 3.88], [3.09, 8.64, 8.73], [3.96, 9.49, 4.05], [0.56, 2.52, 4.72], [9.19, 8.94, 3.18], [5.13, 7.11, 7.71], [1.91, 0.69, 3.56], [0.35, 8.28, 1.7], [5.0, 4.77, 8.64], [2.37, 9.65, 1.91], [3.56, 10.34, 10.4], [6.66, 5.25, 3.06], [7.65, 4.08, 9.55], [8.02, 0.71, 7.24], [9.36, 4.42, 3.19], [10.57, 6.72, 3.49], [2.97, 2.7, 5.59], [8.97, 8.45, 0.11], [0.05, 3.18, 8.87], [5.92, 8.42, 5.57], [8.11, 10.44, 9.6], [0.76, 10.07, 10.53], [0.36, 2.81, 2.35], [7.96, 7.01, 4.15], [8.91, 6.38, 1.7], [2.72, 3.59, 8.52], [9.97, 8.04, 5.4], [6.9, 3.29, 7.12], [4.41, 0.56, 1.89], [10.0, 5.4, 5.39], [2.57, 6.4, 7.89], [3.76, 7.24, 5.51], [1.28, 1.89, 7.14], [2.89, 2.75, 2.82], [5.53, 3.29, 4.87], [8.59, 0.84, 3.19], [1.5, 8.58, 6.57], [1.47, 4.57, 3.97], [8.1, 7.14, 6.67], [7.09, 8.03, 9.19], [9.21, 4.77, 7.7], [2.49, 0.23, 5.8], [0.04, 0.02, 2.3], [1.48, 3.53, 0.21], [3.68, 4.91, 6.32], [7.93, 1.88, 5.24], [3.22, 5.54, 10.24], [1.13, 4.37, 6.77], [3.7, 2.56, 0.04], [9.52, 9.06, 7.76], [5.93, 5.83, 5.6], [9.67, 2.76, 6.53], [6.75, 1.25, 1.46], [3.51, 0.98, 8.19], [4.55, 8.66, 1.64], [5.26, 3.19, 2.22], [6.89, 7.75, 1.62], [4.82, 7.63, 10.15], [7.03, 6.05, 0.04], [6.14, 9.84, 0.27], [9.01, 6.56, 9.25], [1.52, 6.5, 5.41], [1.19, 8.96, 4.06], [6.18, 1.07, 3.73], [5.32, 9.75, 8.61], [7.86, 4.46, 5.25], [7.96, 9.76, 5.19], [0.01, 6.71, 7.33], [0.84, 5.38, 9.24], [4.94, 5.92, 1.38], [2.35, 7.81, 0.19], [5.35, 7.24, 3.55], [10.15, 0.77, 8.44], [1.43, 10.29, 8.14], [1.84, 1.23, 1.14], [7.64, 3.74, 1.26]], "P": [[10.66, 6.78, 0.13], [1.59, 1.52, 9.55], [4.64, 2.87, 7.25], [8.54, 2.36, 8.58], [7.19, 9.33, 7.34], [4.02, 1.27, 4.14], [3.85, 9.25, 6.67], [7.03, 5.74, 8.08], [8.24, 10.17, 1.37], [7.4, 3.0, 3.35], [2.96, 4.68, 1.76], [5.64, 4.01, 0.09]], "Zr": [[10.36, 0.12, 5.54], [9.52, 1.73, 0.37], [5.98, 1.73, 9.41], [2.67, 7.06, 2.87], [5.51, 0.6, 6.21]]}}, "density": {"method": "The volume that VASP's r²SCAN gave after the learned potential's quench.", "known_error": "Against 31 measured amorphous metals it was 3% high on average, and its root-mean-square error in a change was 9%.", "g_per_cm3": 7.23}}